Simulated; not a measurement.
{"formula": "CaAcAgTe3", "space_group": "P2_1/m", "property": "point defect", "of": {"defect": "Ag on Ca's site"}, "method": {"name": "r²SCAN+rVV10 supercell at one k-point, searched from several starting structures in PBEsol, corrected for its size, and set against HSE06's band edges", "program": "VASP 6.6.1, with our DFT code for the band edges and the permittivity, and pydefect 0.10.1 for the correction", "known_error": "This sort of defect wasn't checked systematically, but donors' levels deeper than 0.1 eV were 0.4 eV from measured ones on average, and anion vacancies' 0.6 eV, and localised holes were up to 0.8 eV too deep; formation energies were 0.5 eV off for Schottky and Frenkel pairs, nearly all in halides, and a like calculation of neutral oxygen vacancies was 0.8 eV off."}, "notes": ["Charges from +1 to −3 were calculated, in a supercell of 48 atoms whose images lie 11.8 Å apart. There, at one mean-value k-point, away from Γ, VASP relaxed 16 defect structures with PBEsol, and then, with r²SCAN+rVV10, the best at each charge that the defect held. A relaxation stops, often at its first step in the second functional, once it is predicted to gain under 4 meV more in the first or 8 meV in the second, and that gain is counted. One that runs out of steps may have up to 50 meV left. The size correction (after Kumagai and Oba) uses a static permittivity of 12.0 to 15.8 by axis.", "Where Ag has a partly filled d or f shell, its levels are less sure, since r²SCAN misplaces such a shell.", "Only the nearest neighbours are listed, so longer bonds may be left out.", "The remaining notes are on the crystal's structure and ground state.", "r²SCAN+rVV10 puts Cu's and Ag's filled d levels too high, so such a compound's gap is typically 0.6 to 1.1 eV too narrow, and can close.", "With spin–orbit coupling a gap in r²SCAN+rVV10 is usually too narrow, so it needn't be nearer the real one than the gap without."], "caution": "Some of these results are doubtful; see the notes after them.", "values": {"host_band_gap_eV": 1.48, "stable_charges": [0, -1], "further_charges_may_be_stable": true, "transition_levels": [{"charges": "0/-1", "above_valence_band_eV": 0.3, "below_conduction_band_eV": 1.18}], "formation_energy_with_fermi_level_at_valence_band_top_eV": {"0": 1.05, "-1": 1.35}, "formation_energy_with_fermi_level_in_mid_gap_eV": 0.61, "growth_for_these_energies": {"favours_the_defect": "most", "chemical_potentials_from_elements_at_0_K_eV": {"Ag": 0.0, "Ca": -3.61}, "in_equilibrium_with": ["the phases into which the crystal would decompose, in its place", "elemental Ag", "solid CaTe from the Materials Project", "solid Ag₂Te from the Materials Project"]}, "opposite_growth": {"chemical_potentials_from_elements_at_0_K_eV": {"Ag": 0.0, "Ca": -3.34}, "in_equilibrium_with": ["the phases into which the crystal would decompose, in its place", "elemental Ag", "solid AcTe₂ (structure by analogy)", "solid CaTe from the Materials Project", "solid Ac₂Te₃ (structure by analogy)"], "adds_to_formation_energy_eV": 0.27}, "unpaired_electrons": {"0": 1, "-1": 0}}, "structure": {"cell": {"a": 9.079, "b": 4.47, "c": 9.881, "beta": 103.24}, "sites": [["Ag", "2e", 0.0786, 0.25, 0.0779], ["Ca", "2e", 0.6677, 0.25, 0.6609], ["Ac", "2e", 0.1873, 0.25, 0.7414], ["Te", "2e", 0.093, 0.25, 0.3696], ["Te", "2e", 0.5739, 0.25, 0.3353], ["Te", "2e", 0.7505, 0.25, 0.9899]], "relaxed_in": "r²SCAN+rVV10", "starting_structure": "a calculated one from the Alexandria database"}, "ground_state": {"method": "r²SCAN+rVV10", "program": "our DFT code", "energy_above_hull_meV_per_atom": 21, "magnetic_order": "none"}, "notes_on_the_results": {"notes": ["Aligned by the mean electrostatic potential, HSE06's valence-band top lies 0.26 eV below r²SCAN+rVV10's, and its conduction-band bottom 0.08 eV above r²SCAN+rVV10's, whose gap is 1.13 eV with the supercell's settings. These values leave out spin–orbit coupling, which narrows the ground state's gap by 0.21 eV. Unless it is said below, a deep level stays put while those edges move, so its depth changes by that edge's shift.", "At the level (0/−1) the hole is localised on and around one Ag (one with 4 Te neighbours), though it is at the point of spreading. Its energy is taken from the orbital that it empties, in the distorted cell with that orbital filled, since r²SCAN would spread it out, and moves with the valence-band top from r²SCAN to HSE06. In our tests holes that spread this far over their neighbours came out 0.2 to 0.3 eV too deep in a cell of the usual size. So this acceptor may really be shallow. It isn't known whether the defect can turn positive, since no starting structure put a second hole into the first one's distortion.", "At a charge of −1, it has 4 Te at 2.83 to 3.33 Å, where Ca had 6 Te at 3.13 to 3.18 Å and 2 Ag at 3.77 Å (of which 2 Ag are now 4.14 to 4.19 Å away and 2 Te are now 3.60 Å away), and lies 0.6 Å off the site. At a charge of 0 the defect has the localised hole. 25% of its orbital is on one Ag, with 37% in all on three Te nearby. The Ag's 4 bonds to Te, of 2.83 to 3.33 Å, change by between −0.34 and +0.19 Å. The Ag moves 0.47 Å relative to those neighbours.", "These energies put the crystal 21 meV per atom above its competing phases of other formulas, which is within the functional's error, so it is taken as level with them, which narrows the chemical potentials' range or fixes them.", "The following capture's numbers are only for information, and aren't settled, since the carrier is loosely trapped, and in GaN such a one's emission came out 0.8 eV too low. At a charge of 0 the defect can capture an electron from the conduction-band bottom, which frees 1.18 eV. The atoms then move, by 6.6 amu^½ Å in mass-weighted distance, and give 0.21 eV to phonons, so the emission peaks at 0.97 eV. Of that relaxation, 0.10 eV is the correction for the cell's size, mostly for the ions' polarisation beyond it. The motion and its forces are only those within the cell. By the forces that set off that motion, the phonons' mean energy is 13 meV, and so the Huang–Rhys factor is 16. That makes the band 0.12 eV wide at half its height in the cold, and 0.25 eV at 300 K. The two states' parabolas cross 1.1 eV up, which is the classical barrier to capture without light. Any error in HSE06's gap passes into these energies.", "With the Fermi level less than 0.12 eV below the conduction-band bottom its energy is below zero, so it would form until it had pushed the Fermi level back."]}, "run_times": {"this_property": ["Our DFT code, r²SCAN single point, 2 runs (12 atoms): 26 s (30 k-points) and 66 s (100 k-points) on 4 vCPUs (Intel Xeon).", "Our DFT code, r²SCAN single point with band energies (12 atoms, 30 k-points, bands at 68 k-points): 12 s on 16 vCPUs (AMD EPYC).", "Our DFT code, r²SCAN single point with band energies, 3 runs (12 atoms): from 30 s (30 k-points, bands at 20 k-points) to 34 s (48 k-points, bands at 4 k-points) on 4 vCPUs (Intel Xeon), summing to 98 s.", "Our DFT code, HSE06 single point with band energies (12 atoms, 30 k-points, bands at 3 k-points): 2.8 min on 32 vCPUs (Intel Xeon).", "Our DFT code, r²SCAN DFPT Γ-point phonons, permittivity and Born charges with their ground state (12 atoms, 72 k-points, 192-point k-mesh for the field's response in a reduced basis): 14 min on 16 vCPUs (AMD EPYC).", "pydefect, finite-size charge corrections, 20 runs: 2 to 4 s each on 4 vCPUs (Intel Xeon), summing to 54 s.", "Its runs, timed or not, include those on the perfect crystal, and any on an element, but not those behind its hull of competing phases."]}}